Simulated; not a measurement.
{"material": "amorphous Sc₀.₉Y₀.₁O₁.₅ on GaN", "family": "amorphous insulators on GaN and silicon carbide", "design": {"channel": "GaN", "host": "Sc", "guest": "Y", "share": 0.1, "nitrogen": 0}, "what": "one periodic stack of amorphous Sc₀.₉Y₀.₁O₁.₅ and GaN(0001), with two interfaces", "formula": "Ga120Sc40Y4H18N120O75", "method": "Quenched from the melt with the learned potential PET-MAD, and partly relaxed in r²SCAN with the channel's inner planes held. The barriers use this stack's line-up, HSE06 edges for the channel, and dielectric-dependent PBE0 edges for the vibrating glass. The channel is two mirrored halves, whose backs are capped with hydrogen and face each other across a gap.", "check_against_measurements": {"summary": "Barriers for holes were compared with 18 photoemission values from three groups, mostly of simple oxides on GaN. A change of insulator within one group's values was 0.63 eV off, against 1.03 eV for predicting no change, but among the metal oxides alone it was hardly better than predicting no change. Barriers for electrons failed the same check (1.6 eV off, no better than no change), and oxynitrides, the interface's own dipole and the other properties are unchecked.", "properties": {"barrier for holes": {"bar": "missed, with an error in a change of 0.63 eV, where 0.5 was allowed and predicting no change gives 1.03", "least_change_taken_as_resolved": "0.65 eV"}}, "failed": {"barrier for electrons": "an error in a change of 1.63 eV, against a bar of 0.50 and 1.60 for predicting no change"}}, "known_limit": "Against 12 measured cases on GaN and SiC, ten of this method's conduction edges were within about 0.8 eV, as often high as low. MgO's was about 3 eV too low, and that of an oxide of Al and Ti 1.5 eV too high. So a change in the barrier for electrons between insulators was no better than predicting none.", "caveats": ["By our own rule, a cell is partly crystallised if its cations' strongest Bragg peak is over half a perfect crystal's. Glassy ones have 0.15 to 0.4 of it, and some lie between.", "The hybrid's gaps of these glasses can miss those of real films by about 2 eV either way. Silica's is 9.9 eV against a measured 8.9 (Afanas'ev and Stesmans, 2000), and MgO's barriers on GaN are 2.3 eV for holes and 0.1 for electrons, against a measured 1.2 and 2.8 (Supardan and colleagues, 2019)."], "quench_ps": 13.8, "partly_crystallised": false, "strongest_bragg_peak_of_the_cations": 0.383, "barriers_ev": {"electrons": 2.145, "holes": 0.66}, "r2scan_gap_at_one_k_point_ev": 2.404, "largest_force_left_ev_angstrom": 0.077, "structure_from_learned_potential": {"lattice_angstrom": [[9.567, 5.524, 0.0], [-9.567, 5.524, 0.0], [0.0, 0.0, 46.926]], "sites_fractional": [["Ga", 0.9998, 0.4997, 0.5972], ["Ga", 0.1669, 0.8318, 0.5993], ["Ga", 0.0008, 0.0001, 0.5978], ["Ga", 0.1654, 0.3325, 0.5979], ["Ga", 0.3309, 0.6643, 0.5965], ["Ga", 0.3347, 0.1659, 0.5976], ["Ga", 0.499, 0.4985, 0.598], ["Ga", 0.6648, 0.8303, 0.595], ["Ga", 0.4998, 0.001, 0.5982], ["Ga", 0.6655, 0.3319, 0.5984], ["Ga", 0.8324, 0.6664, 0.598], ["Ga", 0.8329, 0.1672, 0.5984], ["N", 0.166, 0.6672, 0.5838], ["N", 0.3322, 0.9981, 0.5845], ["N", 0.1668, 0.1654, 0.5843], ["N", 0.333, 0.4985, 0.5838], ["N", 0.4983, 0.8334, 0.5839], ["N", 0.4999, 0.3328, 0.5843], ["N", 0.6655, 0.6637, 0.5836], ["N", 0.8339, 0.9997, 0.5842], ["N", 0.6662, 0.1663, 0.5844], ["N", 0.8314, 0.4992, 0.5843], ["N", 0.0006, 0.8331, 0.585], ["N", 0.999, 0.3321, 0.5843], ["Ga", 0.1665, 0.6671, 0.5425], ["Ga", 0.333, 0.9994, 0.5429], ["Ga", 0.1668, 0.1665, 0.5427], ["Ga", 0.3335, 0.4997, 0.5424], ["Ga", 0.4994, 0.8336, 0.5423], ["Ga", 0.5002, 0.3333, 0.5427], ["Ga", 0.6666, 0.6656, 0.5422], ["Ga", 0.8341, 0.0006, 0.5425], ["Ga", 0.6666, 0.1667, 0.5428], ["Ga", 0.8329, 0.4998, 0.5428], ["Ga", 0.0004, 0.8333, 0.543], ["Ga", 0.9999, 0.3331, 0.5427], ["N", 0.0, 0.5, 0.5289], ["N", 0.1667, 0.8333, 0.5289], ["N", 0.0, 0.0, 0.5289], ["N", 0.1667, 0.3333, 0.5289], ["N", 0.3333, 0.6667, 0.5289], ["N", 0.3333, 0.1667, 0.5289], ["N", 0.5, 0.5, 0.5289], ["N", 0.6667, 0.8333, 0.5289], ["N", 0.5, 0.0, 0.5289], ["N", 0.6667, 0.3333, 0.5289], ["N", 0.8333, 0.6667, 0.5289], ["N", 0.8333, 0.1667, 0.5289], ["Ga", 0.0, 0.5, 0.4872], ["Ga", 0.1667, 0.8333, 0.4872], ["Ga", 0.0, 0.0, 0.4872], ["Ga", 0.1667, 0.3333, 0.4872], ["Ga", 0.3333, 0.6667, 0.4872], ["Ga", 0.3333, 0.1667, 0.4872], ["Ga", 0.5, 0.5, 0.4872], ["Ga", 0.6667, 0.8333, 0.4872], ["Ga", 0.5, 0.0, 0.4872], ["Ga", 0.6667, 0.3333, 0.4872], ["Ga", 0.8333, 0.6667, 0.4872], ["Ga", 0.8333, 0.1667, 0.4872], ["N", 0.1667, 0.6667, 0.4736], ["N", 0.3333, 1.0, 0.4736], ["N", 0.1667, 0.1667, 0.4736], ["N", 0.3333, 0.5, 0.4736], ["N", 0.5, 0.8333, 0.4736], ["N", 0.5, 0.3333, 0.4736], ["N", 0.6667, 0.6667, 0.4736], ["N", 0.8333, 1.0, 0.4736], ["N", 0.6667, 0.1667, 0.4736], ["N", 0.8333, 0.5, 0.4736], ["N", 0.0, 0.8333, 0.4736], ["N", 1.0, 0.3333, 0.4736], ["Ga", 0.1667, 0.6667, 0.4319], ["Ga", 0.3333, 1.0, 0.4319], ["Ga", 0.1667, 0.1667, 0.4319], ["Ga", 0.3333, 0.5, 0.4319], ["Ga", 0.5, 0.8333, 0.4319], ["Ga", 0.5, 0.3333, 0.4319], ["Ga", 0.6667, 0.6667, 0.4319], ["Ga", 0.8333, 1.0, 0.4319], ["Ga", 0.6667, 0.1667, 0.4319], ["Ga", 0.8333, 0.5, 0.4319], ["Ga", 0.0, 0.8333, 0.4319], ["Ga", 1.0, 0.3333, 0.4319], ["N", 0.0, 0.5, 0.4182], ["N", 0.1667, 0.8333, 0.4182], ["N", 0.0, 0.0, 0.4182], ["N", 0.1667, 0.3333, 0.4182], ["N", 0.3333, 0.6667, 0.4182], ["N", 0.3333, 0.1667, 0.4182], ["N", 0.5, 0.5, 0.4182], ["N", 0.6667, 0.8333, 0.4182], ["N", 0.5, 0.0, 0.4182], ["N", 0.6667, 0.3333, 0.4182], ["N", 0.8333, 0.6667, 0.4182], ["N", 0.8333, 0.1667, 0.4182], ["Ga", 0.0, 0.5, 0.3765], ["Ga", 0.1667, 0.8333, 0.3765], ["Ga", 0.0, 0.0, 0.3765], ["Ga", 0.1667, 0.3333, 0.3765], ["Ga", 0.3333, 0.6667, 0.3765], ["Ga", 0.3333, 0.1667, 0.3765], ["Ga", 0.5, 0.5, 0.3765], ["Ga", 0.6667, 0.8333, 0.3765], ["Ga", 0.5, 0.0, 0.3765], ["Ga", 0.6667, 0.3333, 0.3765], ["Ga", 0.8333, 0.6667, 0.3765], ["Ga", 0.8333, 0.1667, 0.3765], ["N", 0.1667, 0.6667, 0.3629], ["N", 0.3333, 1.0, 0.3629], ["N", 0.1667, 0.1667, 0.3629], ["N", 0.3333, 0.5, 0.3629], ["N", 0.5, 0.8333, 0.3629], ["N", 0.5, 0.3333, 0.3629], ["N", 0.6667, 0.6667, 0.3629], ["N", 0.8333, 1.0, 0.3629], ["N", 0.6667, 0.1667, 0.3629], ["N", 0.8333, 0.5, 0.3629], ["N", 0.0, 0.8333, 0.3629], ["N", 1.0, 0.3333, 0.3629], ["H", 0.3333, 1.0, 0.3412], ["H", 0.1667, 0.1667, 0.3412], ["H", 0.3333, 0.5, 0.3412], ["H", 0.5, 0.8333, 0.3412], ["H", 0.6667, 0.6667, 0.3412], ["H", 0.6667, 0.1667, 0.3412], ["H", 0.8333, 0.5, 0.3412], ["H", 0.0, 0.8333, 0.3412], ["H", 1.0, 0.3333, 0.3412], ["Ga", 0.002, 0.5003, 0.9995], ["Ga", 0.1721, 0.8405, 0.0003], ["Ga", 0.003, 0.0029, 0.9995], ["Ga", 0.1659, 0.3326, 0.9979], ["Ga", 0.3345, 0.6683, 0.0068], ["Ga", 0.3344, 0.17, 0.9997], ["Ga", 0.5055, 0.5044, 0.9995], ["Ga", 0.6706, 0.8342, 0.9999], ["Ga", 0.5026, 0.0056, 0.9985], ["Ga", 0.6699, 0.3355, 0.0011], ["Ga", 0.8334, 0.6687, 0.9986], ["Ga", 0.8359, 0.17, 0.0003], ["N", 0.1678, 0.6695, 0.0139], ["N", 0.3372, 0.0051, 0.0137], ["N", 0.1692, 0.1702, 0.0136], ["N", 0.3345, 0.5, 0.0126], ["N", 0.5026, 0.8368, 0.0127], ["N", 0.5009, 0.3358, 0.0136], ["N", 0.6695, 0.6688, 0.0141], ["N", 0.8348, 0.0024, 0.0136], ["N", 0.6688, 0.1674, 0.0141], ["N", 0.8374, 0.5039, 0.0133], ["N", 0.0016, 0.8349, 0.0131], ["N", 0.003, 0.336, 0.0135], ["Ga", 0.1649, 0.6669, 0.0561], ["Ga", 0.3342, 0.0011, 0.0552], ["Ga", 0.167, 0.1669, 0.055], ["Ga", 0.3333, 0.4977, 0.0556], ["Ga", 0.5025, 0.836, 0.0557], ["Ga", 0.4999, 0.3332, 0.0552], ["Ga", 0.6675, 0.6668, 0.0553], ["Ga", 0.8341, 0.0007, 0.0552], ["Ga", 0.6672, 0.1668, 0.0554], ["Ga", 0.8339, 0.5009, 0.055], ["Ga", 0.9996, 0.8335, 0.0549], ["Ga", 0.0005, 0.3335, 0.0551], ["N", 0.0, 0.5, 0.069], ["N", 0.1667, 0.8333, 0.069], ["N", 0.0, 0.0, 0.069], ["N", 0.1667, 0.3333, 0.069], ["N", 0.3333, 0.6667, 0.069], ["N", 0.3333, 0.1667, 0.069], ["N", 0.5, 0.5, 0.069], ["N", 0.6667, 0.8333, 0.069], ["N", 0.5, 0.0, 0.069], ["N", 0.6667, 0.3333, 0.069], ["N", 0.8333, 0.6667, 0.069], ["N", 0.8333, 0.1667, 0.069], ["Ga", 0.0, 0.5, 0.1107], ["Ga", 0.1667, 0.8333, 0.1107], ["Ga", 0.0, 0.0, 0.1107], ["Ga", 0.1667, 0.3333, 0.1107], ["Ga", 0.3333, 0.6667, 0.1107], ["Ga", 0.3333, 0.1667, 0.1107], ["Ga", 0.5, 0.5, 0.1107], ["Ga", 0.6667, 0.8333, 0.1107], ["Ga", 0.5, 0.0, 0.1107], ["Ga", 0.6667, 0.3333, 0.1107], ["Ga", 0.8333, 0.6667, 0.1107], ["Ga", 0.8333, 0.1667, 0.1107], ["N", 0.1667, 0.6667, 0.1243], ["N", 0.3333, 1.0, 0.1243], ["N", 0.1667, 0.1667, 0.1243], ["N", 0.3333, 0.5, 0.1243], ["N", 0.5, 0.8333, 0.1243], ["N", 0.5, 0.3333, 0.1243], ["N", 0.6667, 0.6667, 0.1243], ["N", 0.8333, 1.0, 0.1243], ["N", 0.6667, 0.1667, 0.1243], ["N", 0.8333, 0.5, 0.1243], ["N", 0.0, 0.8333, 0.1243], ["N", 1.0, 0.3333, 0.1243], ["Ga", 0.1667, 0.6667, 0.166], ["Ga", 0.3333, 1.0, 0.166], ["Ga", 0.1667, 0.1667, 0.166], ["Ga", 0.3333, 0.5, 0.166], ["Ga", 0.5, 0.8333, 0.166], ["Ga", 0.5, 0.3333, 0.166], ["Ga", 0.6667, 0.6667, 0.166], ["Ga", 0.8333, 1.0, 0.166], ["Ga", 0.6667, 0.1667, 0.166], ["Ga", 0.8333, 0.5, 0.166], ["Ga", 0.0, 0.8333, 0.166], ["Ga", 1.0, 0.3333, 0.166], ["N", 0.0, 0.5, 0.1797], ["N", 0.1667, 0.8333, 0.1797], ["N", 0.0, 0.0, 0.1797], ["N", 0.1667, 0.3333, 0.1797], ["N", 0.3333, 0.6667, 0.1797], ["N", 0.3333, 0.1667, 0.1797], ["N", 0.5, 0.5, 0.1797], ["N", 0.6667, 0.8333, 0.1797], ["N", 0.5, 0.0, 0.1797], ["N", 0.6667, 0.3333, 0.1797], ["N", 0.8333, 0.6667, 0.1797], ["N", 0.8333, 0.1667, 0.1797], ["Ga", 0.0, 0.5, 0.2214], ["Ga", 0.1667, 0.8333, 0.2214], ["Ga", 0.0, 0.0, 0.2214], ["Ga", 0.1667, 0.3333, 0.2214], ["Ga", 0.3333, 0.6667, 0.2214], ["Ga", 0.3333, 0.1667, 0.2214], ["Ga", 0.5, 0.5, 0.2214], ["Ga", 0.6667, 0.8333, 0.2214], ["Ga", 0.5, 0.0, 0.2214], ["Ga", 0.6667, 0.3333, 0.2214], ["Ga", 0.8333, 0.6667, 0.2214], ["Ga", 0.8333, 0.1667, 0.2214], ["N", 0.1667, 0.6667, 0.235], ["N", 0.3333, 1.0, 0.235], ["N", 0.1667, 0.1667, 0.235], ["N", 0.3333, 0.5, 0.235], ["N", 0.5, 0.8333, 0.235], ["N", 0.5, 0.3333, 0.235], ["N", 0.6667, 0.6667, 0.235], ["N", 0.8333, 1.0, 0.235], ["N", 0.6667, 0.1667, 0.235], ["N", 0.8333, 0.5, 0.235], ["N", 0.0, 0.8333, 0.235], ["N", 1.0, 0.3333, 0.235], ["H", 0.3333, 1.0, 0.2568], ["H", 0.1667, 0.1667, 0.2568], ["H", 0.3333, 0.5, 0.2568], ["H", 0.5, 0.8333, 0.2568], ["H", 0.6667, 0.6667, 0.2568], ["H", 0.6667, 0.1667, 0.2568], ["H", 0.8333, 0.5, 0.2568], ["H", 0.0, 0.8333, 0.2568], ["H", 1.0, 0.3333, 0.2568], ["O", 0.5044, 0.9964, 0.7922], ["Sc", 0.5055, 0.3324, 0.6663], ["O", 0.8189, 0.3654, 0.6907], ["Sc", 0.0952, 0.9893, 0.8248], ["O", 0.5238, 0.4219, 0.7925], ["O", 0.5063, 0.6992, 0.7402], ["O", 0.0127, 0.0478, 0.8608], ["O", 0.6155, 0.813, 0.7976], ["O", 0.9933, 0.6472, 0.6844], ["O", 0.3796, 0.7316, 0.8621], ["O", 0.2059, 0.5319, 0.688], ["O", 0.5136, 0.6778, 0.9114], ["O", 0.1187, 0.3574, 0.8321], ["O", 0.6929, 0.0231, 0.9123], ["Sc", 0.8293, 0.4954, 0.7243], ["O", 0.3332, 0.1781, 0.9593], ["O", 0.4002, 0.9651, 0.8459], ["Sc", 0.1889, 0.1722, 0.6591], ["O", 0.6593, 0.8215, 0.6349], ["Sc", 0.6583, 0.6543, 0.663], ["O", 0.0071, 0.0246, 0.9608], ["O", 0.8876, 0.2268, 0.8611], ["O", 0.9883, 0.1615, 0.9124], ["O", 0.2856, 0.137, 0.8135], ["O", 0.1147, 0.6195, 0.8518], ["Sc", 0.8038, 0.9615, 0.7819], ["Sc", 0.6891, 0.1541, 0.7719], ["O", 0.6747, 0.5061, 0.6836], ["O", 0.854, 0.1593, 0.7911], ["Sc", 0.9252, 0.7582, 0.7696], ["O", 0.4962, 0.9952, 0.638], ["O", 0.6702, 0.9739, 0.6839], ["Sc", 0.6727, 0.6774, 0.9347], ["Y", 0.6844, 0.1739, 0.6701], ["O", 0.6463, 0.9167, 0.8589], ["O", 0.2905, 0.7449, 0.7468], ["Sc", 0.9786, 0.5058, 0.8852], ["O", 0.5024, 0.2859, 0.8473], ["O", 0.3883, 0.4892, 0.8497], ["Sc", 0.837, 0.4965, 0.6595], ["O", 0.7977, 0.8317, 0.75], ["O", 0.5016, 0.4997, 0.6378], ["O", 0.6868, 0.8309, 0.961], ["O", 0.175, 0.0088, 0.9128], ["Y", 0.9983, 0.8316, 0.6689], ["O", 0.4932, 0.1632, 0.6843], ["Sc", 0.244, 0.8139, 0.8701], ["Sc", 0.2542, 0.5642, 0.8368], ["Sc", 0.0104, 0.894, 0.89], ["O", 0.3414, 0.1641, 0.6373], ["O", 0.001, 0.5123, 0.6359], ["Sc", 0.4933, 0.8268, 0.6575], ["O", 0.1562, 0.3293, 0.9588], ["O", 0.1791, 0.0152, 0.6829], ["O", 0.3408, 0.8195, 0.6835], ["O", 0.8278, 0.8583, 0.9083], ["O", 0.662, 0.3262, 0.9622], ["O", 0.3543, 0.8722, 0.9063], ["Sc", 0.8154, 0.9818, 0.6553], ["O", 0.8096, 0.8349, 0.6851], ["Sc", 0.154, 0.6481, 0.6623], ["O", 0.1122, 0.4408, 0.8977], ["Sc", 0.009, 0.3471, 0.9353], ["Sc", 0.428, 0.4954, 0.8913], ["O", 0.5955, 0.4797, 0.9064], ["Sc", 0.6825, 0.8512, 0.7188], ["Y", 0.6037, 0.6264, 0.7734], ["O", 0.328, 0.6892, 0.8023], ["O", 0.6797, 0.2572, 0.8083], ["O", 0.1787, 0.3289, 0.6367], ["O", 0.0301, 0.6983, 0.9026], ["O", 0.0001, 0.0067, 0.6385], ["Sc", 0.3231, 0.4875, 0.6613], ["Sc", 0.9641, 0.6459, 0.8292], ["O", 0.829, 0.3523, 0.9118], ["Sc", 0.0992, 0.2777, 0.8746], ["Sc", 0.1657, 0.1708, 0.9344], ["Sc", 0.4999, 0.8611, 0.8298], ["O", 0.3341, 0.3331, 0.6812], ["O", 0.1701, 0.8301, 0.6392], ["Sc", 0.1334, 0.6592, 0.7763], ["O", 0.3281, 0.6585, 0.6361], ["O", 0.5001, 0.6768, 0.6832], ["Sc", 0.3373, 0.9986, 0.9343], ["O", 0.8218, 0.1486, 0.6374], ["O", 0.6642, 0.9816, 0.7483], ["Sc", 0.8233, 0.039, 0.8776], ["O", 0.5277, 0.5129, 0.9606], ["O", 0.8351, 0.4899, 0.8568], ["O", 0.2739, 0.309, 0.9012], ["O", 0.8067, 0.6405, 0.8025], ["Sc", 0.3937, 0.3442, 0.8245], ["O", 0.5178, 0.1896, 0.915], ["O", 0.0935, 0.79, 0.7965], ["Sc", 0.9151, 0.3073, 0.8214], ["Sc", 0.6732, 0.1754, 0.9367], ["Sc", 0.7266, 0.4371, 0.7872], ["Sc", 0.4688, 0.8267, 0.7689], ["Sc", 0.5146, 0.3406, 0.9419], ["O", 0.8275, 0.6697, 0.6377], ["Sc", 0.4629, 0.1221, 0.8201], ["O", 0.966, 0.4963, 0.8012], ["O", 0.0217, 0.5134, 0.96], ["O", 0.745, 0.333, 0.7524], ["Sc", 0.0145, 0.6804, 0.9441], ["Y", 0.6502, 0.3443, 0.881], ["O", 0.0729, 0.8401, 0.8532], ["Sc", 0.3436, 0.6781, 0.7129], ["O", 0.9636, 0.9438, 0.794], ["O", 0.6666, 0.3309, 0.638], ["O", 0.84, 0.6715, 0.9587], ["O", 0.8386, 0.178, 0.9603], ["Sc", 0.5174, 0.8451, 0.896], ["O", 0.7314, 0.5648, 0.7503], ["O", 0.5032, 0.0197, 0.9597], ["Sc", 0.8365, 0.0009, 0.94], ["O", 0.995, 0.6427, 0.7471], ["O", 0.1833, 0.8412, 0.9611], ["Sc", 0.3376, 0.9973, 0.6658]]}, "structure_after_r2scan": {"lattice_angstrom": [[9.567, 5.524, 0.0], [-9.567, 5.524, 0.0], [0.0, 0.0, 46.926]], "sites_fractional": [["Ga", 0.9984, 0.5, 0.5972], ["Ga", 0.1668, 0.8337, 0.5989], ["Ga", 0.0003, 0.0015, 0.598], ["Ga", 0.1654, 0.3337, 0.5978], ["Ga", 0.331, 0.6653, 0.5963], ["Ga", 0.3347, 0.1673, 0.5974], ["Ga", 0.499, 0.4998, 0.5982], ["Ga", 0.6647, 0.8314, 0.5953], ["Ga", 0.4999, 0.0025, 0.5981], ["Ga", 0.666, 0.3339, 0.5987], ["Ga", 0.8319, 0.6671, 0.5985], ["Ga", 0.8328, 0.1683, 0.5986], ["N", 0.1656, 0.6679, 0.5839], ["N", 0.3326, 0.9998, 0.5844], ["N", 0.1667, 0.1664, 0.5844], ["N", 0.3333, 0.4995, 0.5839], ["N", 0.4986, 0.8347, 0.584], ["N", 0.5003, 0.3343, 0.5845], ["N", 0.6656, 0.6649, 0.5838], ["N", 0.8335, 0.0008, 0.5843], ["N", 0.6664, 0.1681, 0.5845], ["N", 0.8311, 0.5007, 0.5843], ["N", 0.9997, 0.8341, 0.5851], ["N", 0.9989, 0.333, 0.5843], ["Ga", 0.1663, 0.6671, 0.5426], ["Ga", 0.3331, 0.9997, 0.5428], ["Ga", 0.1668, 0.1667, 0.5427], ["Ga", 0.3335, 0.4997, 0.5425], ["Ga", 0.4995, 0.8339, 0.5424], ["Ga", 0.5004, 0.3337, 0.5429], ["Ga", 0.6666, 0.6658, 0.5424], ["Ga", 0.834, 0.0008, 0.5426], ["Ga", 0.6667, 0.1671, 0.5429], ["Ga", 0.8327, 0.5, 0.5429], ["Ga", 0.0, 0.8333, 0.5431], ["Ga", 0.9998, 0.3332, 0.5428], ["N", 0.0, 0.5, 0.5289], ["N", 0.1667, 0.8333, 0.5289], ["N", 0.0, 0.0, 0.5289], ["N", 0.1667, 0.3333, 0.5289], ["N", 0.3333, 0.6667, 0.5289], ["N", 0.3333, 0.1667, 0.5289], ["N", 0.5, 0.5, 0.5289], ["N", 0.6667, 0.8333, 0.5289], ["N", 0.5, 0.0, 0.5289], ["N", 0.6667, 0.3333, 0.5289], ["N", 0.8333, 0.6667, 0.5289], ["N", 0.8333, 0.1667, 0.5289], ["Ga", 0.0, 0.5, 0.4872], ["Ga", 0.1667, 0.8333, 0.4872], ["Ga", 0.0, 0.0, 0.4872], ["Ga", 0.1667, 0.3333, 0.4872], ["Ga", 0.3333, 0.6667, 0.4872], ["Ga", 0.3333, 0.1667, 0.4872], ["Ga", 0.5, 0.5, 0.4872], ["Ga", 0.6667, 0.8333, 0.4872], ["Ga", 0.5, 0.0, 0.4872], ["Ga", 0.6667, 0.3333, 0.4872], ["Ga", 0.8333, 0.6667, 0.4872], ["Ga", 0.8333, 0.1667, 0.4872], ["N", 0.1667, 0.6667, 0.4736], ["N", 0.3333, 1.0, 0.4736], ["N", 0.1667, 0.1667, 0.4736], ["N", 0.3333, 0.5, 0.4736], ["N", 0.5, 0.8333, 0.4736], ["N", 0.5, 0.3333, 0.4736], ["N", 0.6667, 0.6667, 0.4736], ["N", 0.8333, 1.0, 0.4736], ["N", 0.6667, 0.1667, 0.4736], ["N", 0.8333, 0.5, 0.4736], ["N", 0.0, 0.8333, 0.4736], ["N", 1.0, 0.3333, 0.4736], ["Ga", 0.1667, 0.6667, 0.4319], ["Ga", 0.3333, 1.0, 0.4319], ["Ga", 0.1667, 0.1667, 0.4319], ["Ga", 0.3333, 0.5, 0.4319], ["Ga", 0.5, 0.8333, 0.4319], ["Ga", 0.5, 0.3333, 0.4319], ["Ga", 0.6667, 0.6667, 0.4319], ["Ga", 0.8333, 1.0, 0.4319], ["Ga", 0.6667, 0.1667, 0.4319], ["Ga", 0.8333, 0.5, 0.4319], ["Ga", 0.0, 0.8333, 0.4319], ["Ga", 1.0, 0.3333, 0.4319], ["N", 0.0, 0.5, 0.4182], ["N", 0.1667, 0.8333, 0.4182], ["N", 0.0, 0.0, 0.4182], ["N", 0.1667, 0.3333, 0.4182], ["N", 0.3333, 0.6667, 0.4182], ["N", 0.3333, 0.1667, 0.4182], ["N", 0.5, 0.5, 0.4182], ["N", 0.6667, 0.8333, 0.4182], ["N", 0.5, 0.0, 0.4182], ["N", 0.6667, 0.3333, 0.4182], ["N", 0.8333, 0.6667, 0.4182], ["N", 0.8333, 0.1667, 0.4182], ["Ga", 0.0, 0.5, 0.3765], ["Ga", 0.1667, 0.8333, 0.3765], ["Ga", 0.0, 0.0, 0.3765], ["Ga", 0.1667, 0.3333, 0.3765], ["Ga", 0.3333, 0.6667, 0.3765], ["Ga", 0.3333, 0.1667, 0.3765], ["Ga", 0.5, 0.5, 0.3765], ["Ga", 0.6667, 0.8333, 0.3765], ["Ga", 0.5, 0.0, 0.3765], ["Ga", 0.6667, 0.3333, 0.3765], ["Ga", 0.8333, 0.6667, 0.3765], ["Ga", 0.8333, 0.1667, 0.3765], ["N", 0.1667, 0.6667, 0.3629], ["N", 0.3333, 1.0, 0.3629], ["N", 0.1667, 0.1667, 0.3629], ["N", 0.3333, 0.5, 0.3629], ["N", 0.5, 0.8333, 0.3629], ["N", 0.5, 0.3333, 0.3629], ["N", 0.6667, 0.6667, 0.3629], ["N", 0.8333, 1.0, 0.3629], ["N", 0.6667, 0.1667, 0.3629], ["N", 0.8333, 0.5, 0.3629], ["N", 0.0, 0.8333, 0.3629], ["N", 1.0, 0.3333, 0.3629], ["H", 0.3333, 1.0, 0.3412], ["H", 0.1667, 0.1667, 0.3412], ["H", 0.3333, 0.5, 0.3412], ["H", 0.5, 0.8333, 0.3412], ["H", 0.6667, 0.6667, 0.3412], ["H", 0.6667, 0.1667, 0.3412], ["H", 0.8333, 0.5, 0.3412], ["H", 0.0, 0.8333, 0.3412], ["H", 1.0, 0.3333, 0.3412], ["Ga", 0.0004, 0.4965, 0.9998], ["Ga", 0.1704, 0.8373, 0.0005], ["Ga", 0.0009, 0.9997, 0.9999], ["Ga", 0.1643, 0.3291, 0.9981], ["Ga", 0.3333, 0.6663, 0.0063], ["Ga", 0.3331, 0.1667, 0.9997], ["Ga", 0.5041, 0.5007, 0.9992], ["Ga", 0.6685, 0.8303, 0.9999], ["Ga", 0.5008, 0.0029, 0.9986], ["Ga", 0.668, 0.3323, 0.0005], ["Ga", 0.832, 0.6658, 0.9987], ["Ga", 0.8333, 0.1657, 0.0003], ["N", 0.1664, 0.6664, 0.0141], ["N", 0.3355, 0.0022, 0.0139], ["N", 0.1679, 0.167, 0.0137], ["N", 0.3334, 0.498, 0.0125], ["N", 0.5015, 0.8344, 0.0129], ["N", 0.4997, 0.3328, 0.0137], ["N", 0.6678, 0.6652, 0.0141], ["N", 0.8329, 0.9989, 0.0138], ["N", 0.6674, 0.1651, 0.0141], ["N", 0.8355, 0.5006, 0.0133], ["N", 0.0001, 0.8321, 0.0133], ["N", 0.0011, 0.3322, 0.0137], ["Ga", 0.1649, 0.6666, 0.0559], ["Ga", 0.334, 0.001, 0.0551], ["Ga", 0.1669, 0.1666, 0.0549], ["Ga", 0.3332, 0.4975, 0.0553], ["Ga", 0.5022, 0.8357, 0.0555], ["Ga", 0.4998, 0.3329, 0.055], ["Ga", 0.6674, 0.6663, 0.0552], ["Ga", 0.8337, 0.0003, 0.0551], ["Ga", 0.6669, 0.1666, 0.0552], ["Ga", 0.8334, 0.5004, 0.0548], ["Ga", 0.9993, 0.8331, 0.0548], ["Ga", 0.0001, 0.333, 0.055], ["N", 0.0, 0.5, 0.069], ["N", 0.1667, 0.8333, 0.069], ["N", 0.0, 0.0, 0.069], ["N", 0.1667, 0.3333, 0.069], ["N", 0.3333, 0.6667, 0.069], ["N", 0.3333, 0.1667, 0.069], ["N", 0.5, 0.5, 0.069], ["N", 0.6667, 0.8333, 0.069], ["N", 0.5, 0.0, 0.069], ["N", 0.6667, 0.3333, 0.069], ["N", 0.8333, 0.6667, 0.069], ["N", 0.8333, 0.1667, 0.069], ["Ga", 0.0, 0.5, 0.1107], ["Ga", 0.1667, 0.8333, 0.1107], ["Ga", 0.0, 0.0, 0.1107], ["Ga", 0.1667, 0.3333, 0.1107], ["Ga", 0.3333, 0.6667, 0.1107], ["Ga", 0.3333, 0.1667, 0.1107], ["Ga", 0.5, 0.5, 0.1107], ["Ga", 0.6667, 0.8333, 0.1107], ["Ga", 0.5, 0.0, 0.1107], ["Ga", 0.6667, 0.3333, 0.1107], ["Ga", 0.8333, 0.6667, 0.1107], ["Ga", 0.8333, 0.1667, 0.1107], ["N", 0.1667, 0.6667, 0.1243], ["N", 0.3333, 1.0, 0.1243], ["N", 0.1667, 0.1667, 0.1243], ["N", 0.3333, 0.5, 0.1243], ["N", 0.5, 0.8333, 0.1243], ["N", 0.5, 0.3333, 0.1243], ["N", 0.6667, 0.6667, 0.1243], ["N", 0.8333, 1.0, 0.1243], ["N", 0.6667, 0.1667, 0.1243], ["N", 0.8333, 0.5, 0.1243], ["N", 0.0, 0.8333, 0.1243], ["N", 1.0, 0.3333, 0.1243], ["Ga", 0.1667, 0.6667, 0.166], ["Ga", 0.3333, 1.0, 0.166], ["Ga", 0.1667, 0.1667, 0.166], ["Ga", 0.3333, 0.5, 0.166], ["Ga", 0.5, 0.8333, 0.166], ["Ga", 0.5, 0.3333, 0.166], ["Ga", 0.6667, 0.6667, 0.166], ["Ga", 0.8333, 1.0, 0.166], ["Ga", 0.6667, 0.1667, 0.166], ["Ga", 0.8333, 0.5, 0.166], ["Ga", 0.0, 0.8333, 0.166], ["Ga", 1.0, 0.3333, 0.166], ["N", 0.0, 0.5, 0.1797], ["N", 0.1667, 0.8333, 0.1797], ["N", 0.0, 0.0, 0.1797], ["N", 0.1667, 0.3333, 0.1797], ["N", 0.3333, 0.6667, 0.1797], ["N", 0.3333, 0.1667, 0.1797], ["N", 0.5, 0.5, 0.1797], ["N", 0.6667, 0.8333, 0.1797], ["N", 0.5, 0.0, 0.1797], ["N", 0.6667, 0.3333, 0.1797], ["N", 0.8333, 0.6667, 0.1797], ["N", 0.8333, 0.1667, 0.1797], ["Ga", 0.0, 0.5, 0.2214], ["Ga", 0.1667, 0.8333, 0.2214], ["Ga", 0.0, 0.0, 0.2214], ["Ga", 0.1667, 0.3333, 0.2214], ["Ga", 0.3333, 0.6667, 0.2214], ["Ga", 0.3333, 0.1667, 0.2214], ["Ga", 0.5, 0.5, 0.2214], ["Ga", 0.6667, 0.8333, 0.2214], ["Ga", 0.5, 0.0, 0.2214], ["Ga", 0.6667, 0.3333, 0.2214], ["Ga", 0.8333, 0.6667, 0.2214], ["Ga", 0.8333, 0.1667, 0.2214], ["N", 0.1667, 0.6667, 0.235], ["N", 0.3333, 1.0, 0.235], ["N", 0.1667, 0.1667, 0.235], ["N", 0.3333, 0.5, 0.235], ["N", 0.5, 0.8333, 0.235], ["N", 0.5, 0.3333, 0.235], ["N", 0.6667, 0.6667, 0.235], ["N", 0.8333, 1.0, 0.235], ["N", 0.6667, 0.1667, 0.235], ["N", 0.8333, 0.5, 0.235], ["N", 0.0, 0.8333, 0.235], ["N", 1.0, 0.3333, 0.235], ["H", 0.3333, 1.0, 0.2568], ["H", 0.1667, 0.1667, 0.2568], ["H", 0.3333, 0.5, 0.2568], ["H", 0.5, 0.8333, 0.2568], ["H", 0.6667, 0.6667, 0.2568], ["H", 0.6667, 0.1667, 0.2568], ["H", 0.8333, 0.5, 0.2568], ["H", 0.0, 0.8333, 0.2568], ["H", 1.0, 0.3333, 0.2568], ["O", 0.4811, 0.9874, 0.7934], ["Sc", 0.5038, 0.3357, 0.6661], ["O", 0.8096, 0.3662, 0.6921], ["Sc", 0.0673, 0.9543, 0.8246], ["O", 0.47, 0.4138, 0.7928], ["O", 0.4831, 0.6988, 0.7393], ["O", 0.9992, 0.0246, 0.8618], ["O", 0.5957, 0.8075, 0.7969], ["O", 0.9988, 0.6548, 0.6831], ["O", 0.3694, 0.7231, 0.8611], ["O", 0.1998, 0.5328, 0.6867], ["O", 0.5104, 0.6686, 0.911], ["O", 0.1371, 0.3307, 0.831], ["O", 0.6867, 0.0096, 0.9123], ["Sc", 0.7867, 0.4734, 0.7265], ["O", 0.3293, 0.1693, 0.9595], ["O", 0.3795, 0.9538, 0.8472], ["Sc", 0.1876, 0.1754, 0.6589], ["O", 0.6586, 0.8244, 0.6351], ["Sc", 0.657, 0.6581, 0.6635], ["O", 0.0004, 0.0137, 0.9614], ["O", 0.8981, 0.2211, 0.8609], ["O", 0.9832, 0.1474, 0.9129], ["O", 0.2507, 0.1143, 0.8136], ["O", 0.1045, 0.5974, 0.8544], ["Sc", 0.7825, 0.95, 0.7812], ["Sc", 0.6669, 0.1473, 0.7749], ["O", 0.6714, 0.5089, 0.6849], ["O", 0.8344, 0.1478, 0.7924], ["Sc", 0.8864, 0.727, 0.7721], ["O", 0.4956, 0.9989, 0.6377], ["O", 0.6663, 0.9771, 0.6837], ["Sc", 0.6678, 0.6671, 0.9344], ["Y", 0.6818, 0.177, 0.6698], ["O", 0.6368, 0.9159, 0.8584], ["O", 0.2689, 0.7433, 0.7459], ["Sc", 0.9645, 0.4833, 0.8864], ["O", 0.4638, 0.2752, 0.848], ["O", 0.3792, 0.4885, 0.8509], ["Sc", 0.8372, 0.5009, 0.6609], ["O", 0.7703, 0.8152, 0.7499], ["O", 0.5014, 0.503, 0.638], ["O", 0.6809, 0.8202, 0.9614], ["O", 0.1658, 0.9927, 0.9134], ["Y", 0.9963, 0.8354, 0.6688], ["O", 0.4907, 0.1665, 0.6839], ["Sc", 0.2291, 0.795, 0.8715], ["Sc", 0.2433, 0.5556, 0.8353], ["Sc", 0.9994, 0.876, 0.8903], ["O", 0.3403, 0.1676, 0.6371], ["O", 0.9952, 0.5115, 0.6358], ["Sc", 0.4921, 0.8307, 0.6573], ["O", 0.1502, 0.3169, 0.9594], ["O", 0.1777, 0.0192, 0.6826], ["O", 0.3376, 0.8241, 0.6828], ["O", 0.82, 0.844, 0.9091], ["O", 0.6551, 0.3161, 0.962], ["O", 0.3459, 0.8567, 0.9071], ["Sc", 0.8133, 0.9845, 0.6558], ["O", 0.8067, 0.8384, 0.6852], ["Sc", 0.1521, 0.6522, 0.6604], ["O", 0.1045, 0.4239, 0.8991], ["Sc", 0.0026, 0.3349, 0.9363], ["Sc", 0.4233, 0.4858, 0.8911], ["O", 0.5904, 0.4676, 0.9057], ["Sc", 0.6662, 0.8485, 0.7188], ["Y", 0.5592, 0.6173, 0.7726], ["O", 0.3185, 0.6846, 0.8012], ["O", 0.6353, 0.2453, 0.8089], ["O", 0.178, 0.332, 0.6365], ["O", 0.0205, 0.6806, 0.9033], ["O", 0.9982, 0.0096, 0.6384], ["Sc", 0.3214, 0.4906, 0.6613], ["Sc", 0.9529, 0.6158, 0.8298], ["O", 0.8226, 0.3332, 0.9129], ["Sc", 0.0985, 0.2631, 0.877], ["Sc", 0.16, 0.1566, 0.9351], ["Sc", 0.486, 0.8575, 0.8298], ["O", 0.3323, 0.3358, 0.6811], ["O", 0.1692, 0.835, 0.6385], ["Sc", 0.1143, 0.6477, 0.7754], ["O", 0.3289, 0.6618, 0.6357], ["O", 0.4975, 0.6814, 0.6834], ["Sc", 0.3317, 0.9871, 0.9342], ["O", 0.82, 0.1507, 0.6375], ["O", 0.6464, 0.9776, 0.7488], ["Sc", 0.817, 0.0278, 0.8772], ["O", 0.524, 0.5025, 0.9605], ["O", 0.8228, 0.4631, 0.8573], ["O", 0.2707, 0.2967, 0.9024], ["O", 0.7871, 0.5968, 0.8051], ["Sc", 0.3397, 0.3235, 0.8253], ["O", 0.5107, 0.1773, 0.9144], ["O", 0.0664, 0.7705, 0.797], ["Sc", 0.9414, 0.2948, 0.8211], ["Sc", 0.6679, 0.1645, 0.9359], ["Sc", 0.6547, 0.4112, 0.7877], ["Sc", 0.4468, 0.827, 0.7686], ["Sc", 0.5095, 0.3304, 0.9409], ["O", 0.8242, 0.6707, 0.6381], ["Sc", 0.4276, 0.1076, 0.8211], ["O", 0.0095, 0.4878, 0.8044], ["O", 0.0175, 0.5041, 0.9605], ["O", 0.7012, 0.3152, 0.7538], ["Sc", 0.0108, 0.6711, 0.9446], ["Y", 0.6264, 0.3247, 0.878], ["O", 0.0528, 0.8107, 0.8537], ["Sc", 0.3281, 0.6812, 0.7121], ["O", 0.9214, 0.9077, 0.7965], ["O", 0.6666, 0.3363, 0.6383], ["O", 0.8369, 0.664, 0.9592], ["O", 0.8314, 0.1657, 0.9607], ["Sc", 0.5093, 0.8339, 0.8953], ["O", 0.69, 0.5495, 0.7528], ["O", 0.4975, 0.0117, 0.9601], ["Sc", 0.8294, 0.9886, 0.94], ["O", 0.9555, 0.6126, 0.7491], ["O", 0.1797, 0.8326, 0.9617], ["Sc", 0.335, 0.0007, 0.6653]]}, "definitions": "The barrier for holes is the channel's valence edge less the insulator's, and that for electrons is the insulator's conduction edge less the channel's. By our own rule, the glass's valence edge passes over one filled level for every 20 anions, which in oxides usually puts it 0.2 to 0.7 eV under the highest, and with nitrogen can put it further. Its conduction edge passes over up to as many empty levels that are spread over fewer than ten atoms.", "run_times": ["r²SCAN and HSE06 on the channel's crystal (4 atoms): 11 s on 16 vCPUs (Intel Xeon).", "melt, quench and vibrations of the glass with PET-MAD, 6 runs (105 atoms): 2,386 to 2,603 s each on 4 vCPUs (AMD EPYC).", "r²SCAN relaxation of the glass in the DFT code, 6 runs (105 atoms): 114 to 541 s each on 16 vCPUs (AMD EPYC, Intel Xeon).", "levels of the glass in the DFT code, once with HSE06 and twice with dielectric-dependent PBE0, 6 runs (105 atoms): 215 to 831 s each on 16 vCPUs (AMD EPYC, Intel Xeon).", "melt and quench of the insulator on the channel with PET-MAD, 10 runs (287 atoms): 735 to 1,824 s each on 16 vCPUs (AMD EPYC, Intel Xeon).", "r²SCAN relaxation of the stack in the DFT code, 10 runs (377 atoms): 282 to 968 s each on 16 vCPUs (AMD EPYC, Intel Xeon)."]}